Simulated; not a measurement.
{"formula": "Al8SbAs7", "space_group": "F-43m", "property": "a dopant's or impurity's charge states, levels and formation energy", "of": {"defect": "Se on As's site", "site": ["As", "24g", 0.5005, 0.25, 0.25]}, "series": ["Guests on As's site in Al8SbAs7 (F-43m)", "Se on As's site in different crystals"], "results": {"r²SCAN": {"method": {"name": "r²SCAN supercell at one k-point, searched from several starting structures in PBEsol, corrected for its size, and set against HSE06's band edges, with the energies of the states that are stable or nearly so from a larger supercell of 128 atoms at four k-points", "program": "VASP 6.6.1 for the supercells and the alignment of the band edges, and our DFT code for the host's permittivities, gap in HSE06 and competing phases, with our own scripts for the search, the relaxations and the size correction", "known_error": "As it's run here, 16 levels of single donors were 0.12 eV from measured ones on average, or 39% of their mean depth. It gave no value for 4 more, which may be the harder ones. The tests of the method as it's run here weren't blind: the calculation, and our rules for which values count, were refined after results on those cases had been seen, though nothing was fitted to them. With earlier builds and no larger supercell, a blind test missed our pass mark on 20 donors, whose depths were 0.15 eV from measured ones on average (75% of the mean depth). Formation energies were checked only for 8 interstitial 3d metals in Si, and were 0.43 eV (16%) from measured ones on average, and mostly too low.", "formation_energies": "They are VASP's, all lowered by 0.02 eV, which is our DFT code's difference from it on single points at a charge of +1, each with its own elements. That is because VASP's PAW files here are lighter."}, "values": {"host_band_gap_in_HSE06_eV": 1.65, "stable_charges": [1, 0], "transition_levels": [{"charges": "+1/0", "rests_on": "a hydrogen-like model with r²SCAN's band mass", "above_valence_band_eV": 1.62, "below_conduction_band_eV": 0.03, "kind": "shallow donor"}], "formation_energy_with_fermi_level_at_valence_band_top_eV": {"+1": -0.76, "0": 0.86, "-1": 3.06}, "formation_energy_with_fermi_level_in_mid_gap_eV": 0.07, "growth_for_these_energies": {"favours_the_defect": "most", "chemical_potentials_from_elements_at_0_K_eV": {"Se": -1.68, "As": -1.25}, "in_equilibrium_with": ["the phases into which the crystal would decompose, in its place", "elemental Al", "solid AlAs from the Materials Project", "solid Al₇Se₁₀ (structure by analogy)"]}}, "bader_charges": {"method": "Bader's partition of r²SCAN's density in our DFT code, on VASP's structures and spins, in units of e. They are usually much smaller than formal charges.", "by_the_cell's_charge": {"+1": {"guest": -1.58, "atom_that_it_replaces": -2.09, "nearest_neighbours": [{"element": "Al", "count": 4, "mean_charge": 2.08, "in_the_perfect_crystal": 2.08}]}}}, "second_code": {"method": "Our DFT code repeated the stable states in r²SCAN as single points on VASP's structures and spins, with its own PAW files and its own energies of the elements. It then searched each for a lower electronic state, with the spin free and the atoms held. The structures, the band edges, any change in a larger supercell and any hydrogen-like estimate are taken from the first calculation, so those aren't checked.", "formation_energy_from_the_elements_in_mid_gap": {"VASP_eV": -0.35, "dft_eV": -0.37, "difference_as_percent": -4.8}, "search_by_charge": {"+1": "It found no state more than 0.05 eV lower."}}}, "HSE06": {"method": {"name": "HSE06 supercell at one k-point, with the atoms relaxed from where r²SCAN left them after a search in PBEsol, and corrected for its size, with r²SCAN's changes of energy in a larger supercell of 128 atoms at four k-points", "program": "Our DFT code, after the semilocal runs in VASP 6.6.1, with our own scripts for the search, the relaxations and the size correction", "known_error": "As it's run here, 19 levels of single donors were 0.10 eV from measured ones on average, or 32% of their mean depth. It gave no value for 1 more, which may be the harder ones. The tests of the method as it's run here weren't blind: the calculation, and our rules for which values count, were refined after results on those cases had been seen, though nothing was fitted to them. With an earlier build of VASP, no larger supercell and the atoms held, a blind test missed our pass mark on 20 donors, whose depths were 0.13 eV from measured ones on average (59% of the mean depth)."}, "values": {"host_band_gap_eV": 1.66, "stable_charges": [1, 0], "transition_levels": [{"charges": "+1/0", "rests_on": "a hydrogen-like model with r²SCAN's band mass", "above_valence_band_eV": 1.63, "below_conduction_band_eV": 0.03, "kind": "shallow donor"}]}}, "DD-RSH-CAM": {"method": {"name": "DD-RSH-CAM supercell at one k-point, with the atoms relaxed from where r²SCAN left them after a search in PBEsol, and corrected for its size, with r²SCAN's changes of energy in a larger supercell of 128 atoms at four k-points", "program": "Our DFT code, after the semilocal runs in VASP 6.6.1, with our own scripts for the search, the relaxations and the size correction", "known_error": "As it's run here, 20 levels of single donors were 0.15 eV from measured ones on average, or 50% of their mean depth, and mostly too deep. The tests of the method as it's run here weren't blind: the calculation, and our rules for which values count, were refined after results on those cases had been seen, though nothing was fitted to them. With an earlier build of VASP, no larger supercell and the atoms held, a blind test missed our pass mark on 17 donors, whose depths were 0.19 eV from measured ones on average (79% of the mean depth)."}, "values": {"host_band_gap_eV": 1.78, "stable_charges": [1, 0], "transition_levels": [{"charges": "+1/0", "rests_on": "a hydrogen-like model with r²SCAN's band mass", "above_valence_band_eV": 1.75, "below_conduction_band_eV": 0.03, "kind": "shallow donor"}]}}}, "agreement": "The functionals r²SCAN, HSE06 and DD-RSH-CAM agree that this defect can turn positive (a donor level), and that it is stable at a charge of +1 and 0. A level counts here however deep it is, and needn't dope the crystal. The one level that can be compared is (+1/0): r²SCAN, HSE06 and DD-RSH-CAM make it shallow by the same hydrogen-like model, and differ by under 1% of the gap. These results aren't independent: the hybrids start from r²SCAN's structures and spins, or from each other's, and try no other charge, and r²SCAN takes HSE06's band edges.", "formation_energy_from_the_elements_in_mid_gap": {"about": "The guest comes from its element at 0 K, and any atom that it replaces returns to its own, so no compound limits their chemical potentials. The Fermi level is in the middle of HSE06's gap, and each method has its own lowest charge there. The elements have r²SCAN's structures and magnetic orders in each method, but for weak moments and moves worth under 0.05 eV, and any change that r²SCAN found in a larger supercell is added in each. Unless it's noted otherwise, the r²SCAN and rev-vdW-DF2 values are VASP's, shifted by our DFT code's difference from it on single points in r²SCAN. The HSE06 value comes from the same code and supercells as its levels, with no dispersion forces. The rev-vdW-DF2 value comes from single points in VASP on r²SCAN's structures and spins, at each charge within 0.5 eV of the lowest in r²SCAN. HSE06's and rev-vdW-DF2's formation energies haven't been checked against measurements.", "r²SCAN": {"program": "VASP, shifted towards our DFT code", "charge": 1, "energy_eV": -0.37}, "HSE06": {"program": "our DFT code", "charge": 1, "energy_eV": -0.35, "by_charge_with_fermi_level_at_valence_band_top_eV": {"+1": -1.19}}, "rev-vdW-DF2": {"program": "VASP, shifted towards our DFT code", "charge": 1, "energy_eV": -0.34}, "agreement": {"on_the_sign": "they agree", "spread_eV": 0.03, "spread_as_percent_of_the_mean_size": 8}}, "explaining_quantities": {"about": "These are for the first supercell, and the charges that came out stable, except those whose energy is only an estimate. Each functional relaxes from the last one's structure, and stops once it's predicted to gain under 8 meV more (16 in r²SCAN, after its first step), so distances may be a few hundredths of an Å off its own minimum, or still the last one's. One k-point can split bonds that should be equal, by as much as 6% for a soft centre in a narrow gap, and so a splitting of that size doesn't show a real distortion. A guest's move off its site may be false too. Orbitals are Kohn–Sham ones at the supercell's one k-point, which misses the band edges, and count from that functional's own valence-band top with no correction for the cell's charge, so they aren't transition levels. The nearest atoms needn't all be bonded.", "host_band_edges_on_r²SCAN's_structure_with_the_mean_potentials_aligned": {"r²SCAN": {"valence_band_top_eV": 0.0, "conduction_band_bottom_eV": 1.37}, "HSE06": {"valence_band_top_eV": -0.25, "conduction_band_bottom_eV": 1.4}}, "host_static_permittivity_in_r²SCAN_principal_values": [10.5, 10.5, 10.5], "r²SCAN": {"moments_and_shares": "within VASP's atomic spheres", "nearest_atoms_of_the_replaced_atom_Å": {"Al": [2.46, 2.46, 2.48, 2.48]}, "by_charge": {"+1": {"no_atom_moved_in_this_functional": true, "nearest_atoms_Å": {"Al": [2.54, 2.54, 2.58, 2.59]}, "guest_off_its_site_Å": 0.01, "largest_move_of_a_host_atom_Å": 0.1, "the_cell's_moment_μB": 0, "highest_filled_orbital": {"eV": -0.2, "percent_on_the_guest": 0}, "lowest_empty_orbital": {"eV": 1.76, "percent_on_the_guest": 4}}}}, "HSE06": {"moments_and_shares": "Hirshfeld's and Voronoi's, in our DFT code", "nearest_atoms_of_the_replaced_atom_Å": {"Al": [2.46, 2.46, 2.49, 2.49]}, "by_charge": {"+1": {"nearest_atoms_Å": {"Al": [2.54, 2.54, 2.59, 2.59]}, "guest_off_its_site_Å": 0.0, "largest_move_of_a_host_atom_Å": 0.1, "the_cell's_moment_μB": 0, "highest_filled_orbital": {"eV": -0.21, "percent_on_the_guest": 0}, "lowest_empty_orbital": {"eV": 2.07, "percent_on_the_guest": 2}}}}, "DD-RSH-CAM": {"moments_and_shares": "Hirshfeld's and Voronoi's, in our DFT code", "nearest_atoms_of_the_replaced_atom_Å": {"Al": [2.46, 2.46, 2.49, 2.49]}, "by_charge": {"+1": {"nearest_atoms_Å": {"Al": [2.54, 2.54, 2.58, 2.58]}, "guest_off_its_site_Å": 0.01, "largest_move_of_a_host_atom_Å": 0.1, "the_cell's_moment_μB": 0, "highest_filled_orbital": {"eV": -0.22, "percent_on_the_guest": 0}, "lowest_empty_orbital": {"eV": 2.18, "percent_on_the_guest": 2}}}}}, "structure": {"host": {"relaxed_in": "r²SCAN", "relaxed_by": "our DFT code", "cell": {"a": 11.485}, "sites": [["Al", "16e", 0.13, 0.13, 0.13], ["Al", "16e", 0.6246, 0.6246, 0.6246], ["Sb", "4a", 0, 0, 0], ["As", "4b", 0.5, 0.5, 0.5], ["As", "24g", 0.5005, 0.25, 0.25]], "starting_structure": "an ordered model of a disordered alloy, made by putting other elements into a structure from the Materials Project or the Crystallography Open Database and relaxing it with the learned potential PET-OMat"}, "defect_in_r²SCAN": {"supercell_vectors_Å": [[0.0, 11.485, 0.0], [-11.485, 0.0, 0.0], [0.0, 0.0, 11.485]], "the_16_nearest_atoms_from_the_guest_by_charge_Å": {"+1": [["Al", -1.55, -1.42, 1.42], ["Al", -1.54, 1.43, -1.43], ["Al", 1.49, -1.48, -1.5], ["Al", 1.49, 1.5, 1.49], ["As", 2.87, -2.86, 0.01], ["Sb", 0.02, -2.87, 2.87], ["As", -0.01, -2.87, -2.87], ["As", 2.87, -0.01, 2.86], ["As", -0.01, 2.88, 2.87], ["As", -2.87, -2.87, -0.02], ["As", 2.88, 0.02, -2.87], ["As", -2.87, -0.01, -2.88], ["As", -2.88, 0.02, 2.88], ["As", 2.88, 2.87, -0.02], ["As", -2.87, 2.88, 0.01], ["Sb", 0.03, 2.88, -2.88]]}}}, "notes": {"on all the methods": ["Charges from +1 to −1 were calculated, in a supercell of 64 atoms whose images lie 11.5 Å apart. There, at one mean-value k-point, away from Γ, VASP relaxed 25 defect structures with PBEsol, and then, with r²SCAN, the best at each charge that the defect held. A relaxation stops, often at its first step in the second functional, once it is predicted to gain under 4 meV more in the first or 8 meV in the second (16 after its first step), and that gain is counted. One that runs out of steps may have up to 50 meV left. The size correction (after Kumagai and Oba) uses a static permittivity of 10.5. Of the structures in PBEsol, 4 began from random distortions on the reported site, at a charge of +1. Where PBEsol left other forms near the best there, the lowest few were relaxed in r²SCAN too. That stage found no clearly lower state that is counted. Each of two sites of As had its own search through the charges. The numbers here are for the site As2, on which the defect costs least in r²SCAN, to within 0.05 eV, at a charge of +1.", "The levels on the other site are only for information, and are from r²SCAN's energies in the first supercell, counted from HSE06's valence-band top. On As1 it costs 0.08 eV more in mid-gap, and has (+1/0) shallow, about 0.034 eV from the conduction-band bottom by a hydrogen-like model.", "Only the nearest neighbours are listed, so longer bonds may be left out.", "An element's sites are numbered in the order in which the structure lists them.", "Every value leaves out spin–orbit coupling, which in r²SCAN narrows the host's gap by 0.13 eV (9%).", "The host was relaxed with its symmetry kept. On a coarser k-mesh that both codes took, VASP's gap with the supercell's PAW files differs from our DFT code's in HSE06 by +0.020 eV (+1.2%), and in DD-RSH-CAM by +0.085 eV (+4.8%). The conduction-band bottom is set by our DFT code's gap, so depths below it from VASP's cells would change by as much against VASP's own.", "DD-RSH-CAM's share of exact exchange comes from the electronic permittivity in r²SCAN, and wasn't made self-consistent. Fitted to the screening in the random-phase approximation on r²SCAN's bands, its inverse range is 1.18 Å⁻¹.", "The search can still miss a lower structure. In 91 settled defects of a random sample, twelve further random starting structures at each charge that they held lowered the least energy at some Fermi level by over 0.1 eV in 11, in r²SCAN's first supercell. The median of those falls was 0.4 eV (17% of the gap), and the largest 1.9 eV. Counting unstable charges too, 27 of 424 states fell by over 0.1 eV. This record's values include no such further random structures.", "To scale any error here, 0.1 eV is 6% of this crystal's gap in HSE06. The tests and other runs of ours that the methods' notes cite mostly used earlier builds of the programs."], "on r²SCAN": ["Aligned by the mean electrostatic potential, HSE06's valence-band top lies 0.25 eV below r²SCAN's, and its conduction-band bottom 0.03 eV above r²SCAN's, whose gap is 1.37 eV with the supercell's settings. Unless it is said below, a deep level stays put while those edges move, so its depth changes by that edge's shift.", "With r²SCAN, VASP also relaxed the states that are stable or nearly so in a larger supercell, of 128 atoms whose images lie 16.2 Å apart, and corrected them likewise. That changed their energies by +0.01 eV at +1. In that cell they and the perfect crystal were last relaxed with four k-points in place of one, which by itself changed their energies by up to 0.01 eV. The results include those changes, while the structures are the first cell's. Any other charge takes the change of the nearest one that was repeated. Counting from the valence-band top, the first cell alone gave (+1/0) shallow, about 0.034 eV from the conduction-band bottom by a hydrogen-like model.", "The level (+1/0) is shallow: no deeper state of its electron was found by a search that began in PBEsol, and a hydrogen-like model with a calculated band mass of 0.28 free-electron masses binds it by roughly 0.034 eV. No negative state was found to be stable in the gap (though the crossing (+1/−1) lies only 0.26 eV inside the conduction band).", "At a charge of +1, it has 4 Al at 2.54 to 2.59 Å, where As had 4 Al at 2.46 to 2.49 Å.", "At a charge of −1 it or the atoms near it can rearrange, but the best such structure that was found misses being stable by 0.55 eV where it comes nearest: it has 4 Al at 2.45 to 2.68 Å, where As had 4 Al at 2.46 to 2.49 Å, and lies 0.4 Å off the site.", "These energies put the crystal 20 meV per atom above its competing phases of other formulas, which is within the functional's error, so it is taken as level with them, which narrows the chemical potentials' range or fixes them.", "With the Fermi level less than 0.76 eV above the valence-band top its energy is below zero, so it would form until it had pushed the Fermi level back.", "The chemical potentials rest on energies at 0 K in r²SCAN, by our DFT code, of the elements, the host and any competing phases, each relaxed within its symmetry and searched for lower magnetic states in small cells. Those phases were picked from lists of known and predicted crystals by earlier calculations and learned potentials' estimates, so one may have been missed. Unmeasured cells that seem to be only the host with a little of the guest weren't counted.", "The potentials depend on a compound of which our lists have no measured structure. If it isn't really so stable, the defect would usually cost less."], "on HSE06": ["Our DFT code then relaxed the perfect cell and three of the defect's structures in HSE06, on the same lattice. The perfect cell's atoms moved by up to 0.01 Å, which gained 0.00 eV, and the defect's structures were given the same moves beforehand. The valence-band top and the gap of 1.66 eV are HSE06's by our DFT code for the crystal's own cell, whose atoms were relaxed likewise, but on a k-mesh and with its symmetry kept. That widened the gap by 0.01 eV.", "At each structure's end our DFT code searched for a lower electronic state, with the net spin free. The atoms were held in that search, so it can miss a state that is lower only once they have moved. For the states that count it found none more than 0.03 eV lower.", "With r²SCAN, VASP also relaxed the states that are stable or nearly so in a larger supercell, of 128 atoms whose images lie 16.2 Å apart, and corrected them likewise. That changed their energies by +0.01 eV at +1. In that cell they and the perfect crystal were last relaxed with four k-points in place of one, which by itself changed their energies by up to 0.01 eV. HSE06 wasn't run in that cell, and its energies at those charges are given the same changes. Any other charge takes the change of the nearest one that was repeated.", "As the Fermi level rises through the gap, the defect's charge goes from +1 to 0. (+1/0) is shallow: no deeper state of its electron was found, and a hydrogen-like model with a calculated band mass of 0.28 free-electron masses binds it by roughly 0.034 eV. No negative state was found to be stable in the gap (though the crossing (+1/−1) lies only 0.23 eV inside the conduction band).", "Counting from the valence-band top, the study from r²SCAN's energies, in HSE06's gap of 1.65 eV on r²SCAN's structure, has (+1/0) shallow, about 0.034 eV from the conduction-band bottom by a hydrogen-like model.", "At a charge of +1, it has 4 Al at 2.54 to 2.59 Å, where As had 4 Al at 2.46 to 2.49 Å.", "At a charge of −1 it can rearrange, but the best such structure that was found misses being stable by 0.49 eV where it comes nearest: it has 4 Al at 2.45 to 2.69 Å, where As had 4 Al at 2.46 to 2.49 Å, and lies 0.4 Å off the site.", "In HSE06 some of the charge is in a band at a charge of 0, so that state is left out.", "The defect's own relaxation in HSE06 gained 0.00 eV at +1 and 0.01 eV at −1.", "These further numbers aren't settled. A state at a charge of 0 isn't counted, since some of the charge is in a band. If it is counted, then by HSE06's own states, at +1, 0 and −1, (+1/0) lies 0.15 eV inside the conduction band. The energy of so spread an electron depends on the cell. At its one k-point, the perfect crystal's lowest empty level lies 0.49 eV above the conduction-band bottom, and the electron gains up to 0.09 eV by exchange with itself.", "A shallow level's depth isn't the hybrid's own, since the model takes the mass and permittivity that the study in r²SCAN used."], "on DD-RSH-CAM": ["Our DFT code then relaxed the perfect cell and three of the defect's structures in DD-RSH-CAM, on the same lattice. The perfect cell's atoms moved by up to 0.01 Å, which gained 0.00 eV, and the defect's structures were given the same moves beforehand. The valence-band top and the gap of 1.78 eV are DD-RSH-CAM's by our DFT code for the crystal's own cell, whose atoms were relaxed likewise, but on a k-mesh and with its symmetry kept. That hardly changed the gap. DD-RSH-CAM's share of exact exchange falls from 100% at short range to 12% at long range, which is the inverse of the crystal's electronic permittivity, and is half way between at 0.4 Å.", "At each structure's end our DFT code searched for a lower electronic state, with the net spin free. The atoms were held in that search, so it can miss a state that is lower only once they have moved. For the states that count it found none more than 0.03 eV lower.", "With r²SCAN, VASP also relaxed the states that are stable or nearly so in a larger supercell, of 128 atoms whose images lie 16.2 Å apart, and corrected them likewise. That changed their energies by +0.01 eV at +1. In that cell they and the perfect crystal were last relaxed with four k-points in place of one, which by itself changed their energies by up to 0.01 eV. DD-RSH-CAM wasn't run in that cell, and its energies at those charges are given the same changes. Any other charge takes the change of the nearest one that was repeated.", "As the Fermi level rises through the gap, the defect's charge goes from +1 to 0. (+1/0) is shallow: no deeper state of its electron was found, and a hydrogen-like model with a calculated band mass of 0.28 free-electron masses binds it by roughly 0.034 eV. No negative state was found to be stable in the gap (though the crossing (+1/−1) lies only 0.15 eV inside the conduction band).", "Counting from the valence-band top, the study from r²SCAN's energies, in HSE06's gap of 1.7 eV, has (+1/0) shallow, about 0.034 eV from the conduction-band bottom by a hydrogen-like model.", "At a charge of +1, it has 4 Al at 2.54 to 2.58 Å, where As had 4 Al at 2.46 to 2.49 Å.", "At a charge of −1 it can rearrange, but the best such structure that was found misses being stable by 0.34 eV where it comes nearest: it has 4 Al at 2.45 to 2.68 Å, where As had 4 Al at 2.46 to 2.49 Å, and lies 0.4 Å off the site.", "In DD-RSH-CAM some of the charge is in a band at a charge of 0, so that state is left out.", "The defect's own relaxation in DD-RSH-CAM gained 0.00 eV at +1 and 0.01 eV at −1.", "These further numbers aren't settled. A state at a charge of 0 isn't counted, since some of the charge is in a band. If it is counted, then by DD-RSH-CAM's own states, at +1, 0 and −1, (+1/0) lies 0.05 eV inside the conduction band. The energy of so spread an electron depends on the cell. At its one k-point, the perfect crystal's lowest empty level lies 0.48 eV above the conduction-band bottom, and the electron gains up to 0.19 eV by exchange with itself.", "A shallow level's depth isn't the hybrid's own, since the model takes the mass and permittivity that the study in r²SCAN used."]}, "run_times": ["HSE06 single point, with a search for lower states, in our DFT code (64 atoms): 121 s on 8 vCPUs (AMD EPYC).", "HSE06 relaxation, with a search for lower states, in our DFT code, 4 runs (64 atoms): 130 to 356 s each on 8 vCPUs (AMD EPYC, Intel Xeon).", "HSE06 band edges of the host in our DFT code (16 atoms): 17 s on 16 vCPUs (AMD EPYC).", "HSE06 relaxation of the host's own cell in our DFT code (16 atoms): 30 s on 8 vCPUs (AMD EPYC).", "HSE06 band edges of the host in our DFT code (16 atoms): 30 s on 8 vCPUs (AMD EPYC).", "DD-RSH-CAM single point, with a search for lower states, in our DFT code (64 atoms): 166 s on 8 vCPUs (AMD EPYC).", "DD-RSH-CAM relaxation, with a search for lower states, in our DFT code, 4 runs (64 atoms): 114 to 532 s each on 8 vCPUs (AMD EPYC, Intel Xeon).", "DD-RSH-CAM band edges of the host in our DFT code (16 atoms): 21 s on 16 vCPUs (AMD EPYC).", "DD-RSH-CAM relaxation of the host's own cell in our DFT code (16 atoms): 45 s on 8 vCPUs (AMD EPYC).", "HSE06 single point of a reference in our DFT code, 2 runs (2 to 3 atoms): 17 to 28 s each on 8 vCPUs (AMD EPYC).", "r²SCAN single point, with a search for lower states, in our DFT code, 2 runs (64 atoms): 37 to 111 s each on 8 vCPUs (AMD EPYC, Intel Xeon).", "r²SCAN single point of a reference in our DFT code, 2 runs (2 to 3 atoms): 3 to 5 s each on 8 vCPUs (AMD EPYC)."]}